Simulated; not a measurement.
{"formula": "MgCdS2", "space_group": "C2/m", "property": "refractive index and optical absorption", "method": {"name": "r²SCAN by independent particles, moved to HSE06's gap, without excitons, local fields, phonons or spin–orbit coupling", "program": "dft", "known_error": "In our tests on 54 crystals with direct gaps over 1.2 eV, it missed the refractive index measured below the gap by 3% on average, while Abbe numbers were about a quarter too high, and absorption near the edge was often only half the measured."}, "notes": ["The onsets share the error of HSE06's gap. In our tests on 150 semiconductors to which it gave 1 to 4 eV, HSE06 missed the measured gap by 0.3 eV on average, and was up to about 1 eV too narrow in ionic ones.", "Coordinates of k are in the reciprocal axes of the conventional cell.", "The remaining notes are on the crystal's structure and ground state.", "The gap in r²SCAN is typically 20 to 30% too narrow, by our tests."], "caution": "The crystal's structure or ground state is in some doubt; see the notes after the results.", "values": {"refractive_index_at_long_wavelengths": 2.46, "electronic_permittivity": 6.06, "refractive_index_at_589_nm": 2.59, "refractive_index_at_589_nm_by_polarisation": {"nearly perpendicular to the bc plane": 2.57, "along b": 2.59, "at 7° from c": 2.61}, "birefringence_at_long_wavelengths": 0.024, "birefringence_at_589_nm": 0.04, "abbe_number": null, "onset_of_direct_absorption_at_1_per_μm_eV": 3.24, "onset_above_band_gap_eV": 1.26, "onset_of_direct_absorption_at_10_per_μm_eV": 4.17, "direct_absorption_at_589_nm_per_μm": 0, "efficiency_of_an_ideal_solar_cell_0.5_μm_thick_by_direct_absorption_percent": 5.4}, "structure": {"cell": {"a": 12.523, "b": 3.773, "c": 6.55, "beta": 100.03}, "sites": [["Mg", "4i", 0.1222, 0, 0.3748], ["Cd", "4i", 0.3718, 0, 0.1247], ["S", "2a", 0, 0, 0], ["S", "2d", 0, 0.5, 0.5], ["S", "4i", 0.254, 0, 0.7371]], "relaxed_in": "r²SCAN", "starting_structure": "a calculated one from the Alexandria database"}, "ground_state": {"method": "r²SCAN", "program": "dft", "energy_above_hull_meV_per_atom": 61, "magnetic_order": "none"}, "notes_on_the_results": {"notes": ["Every transition is moved up by 0.45 eV, which makes the least direct gap 2.25 eV, as in HSE06. The band gap in HSE06 is 1.98 eV, and without phonons nothing is absorbed between the two.", "The transition across r²SCAN's least direct gap, at the zone-boundary point k = (1, 0, 0), is weak: its Kane energy 2|p|²/m is 0.09 eV, as a mean over polarisations. The first transition at that point whose mean Kane energy is 1 eV or more lies 2.01 eV higher.", "Direct absorption that is under 1 per μm, but can still matter in a thick piece, begins at the least direct gap of 2.25 eV.", "Some polarisation reaches 1 per μm at 2.94 eV, and at 3.50 eV all of them do, a spread of 0.56 eV. The first polarisation lies at 4° from c and the last perpendicular to the bc plane, 84° apart.", "Up to 9 eV, the mean ε₂, smoothed by 0.1 eV, has peaks of 11 at 6.2 eV and 8.9 at 8.4 eV.", "The mean index rises by 0.1065 from 656 to 486 nm, for an Abbe number of 15.0, which doesn't count, since the crystal absorbs at or near those wavelengths.", "Sunlight (AM1.5G) offers 15.0 mA/cm² above the band gap of 1.98 eV, of which a film 500 nm thick on a mirror, with no reflection at its front, absorbs 3.6 by direct transitions. With only the radiative loss of a perfect absorber with that gap, a film's efficiency would be 5.4%.", "The remaining notes are on the crystal's structure and ground state.", "Another structure of this formula, one built by analogy in space group P-4m2, lies 43 meV per atom below the crystal."]}, "run_times": {"this_property": ["HSE06 single point with band energies (8 atoms, 72 k-points, bands at 4 k-points): 25 s on 16 vCPUs (Intel Xeon).", "r²SCAN single point with independent-particle optics (8 atoms, 120 k-points, 60-point k-mesh for the optics, 73 bands, k·p interpolation between the k-points): 22 s on 4 vCPUs (Intel Xeon).", "r²SCAN single point with independent-particle optics (8 atoms, 120 k-points, 1 k-point for the optics, 14 empty bands): 9 s on 4 vCPUs (Intel Xeon).", "Together these used 8.7 vCPU-minutes."]}}